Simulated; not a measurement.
{"formula": "Ce7FeBr12", "space_group": "R-3", "property": "a calculation that gave no result", "of": {"calculation": "a Mössbauer calculation", "settings": {"element": "Fe"}}, "method": {"name": "a Mössbauer calculation, for the crystal as relaxed in r²SCAN+rVV10", "program": "dft"}, "notes": ["The remaining notes are on the crystal's structure and ground state.", "r²SCAN leaves the 4f electron of trivalent Ce at the Fermi level, which can make an insulator a metal. A partly filled 4f shell has several states in r²SCAN, and a calculation can end in one that is up to 0.1 eV per atom above the lowest.", "Beside the open 4f shell of trivalent Ce, Eu or Yb, the gap in r²SCAN+rVV10 usually opens at the 4f levels, and was 4 to 8 times too narrow in our tests on five oxides.", "r²SCAN+rVV10 can choose the wrong magnetic order, or give one to a crystal that really has none.", "r²SCAN puts the magnetic metals Cr, Fe and Co too low in energy beside many of their compounds, so this crystal's energy above the hull may be too high."], "structure": {"cell": {"a": 15.012, "c": 10.377}, "sites": [["Ce", "3a", 0, 0, 0], ["Ce", "18f", 0.0422, 0.1631, 0.3452], ["Fe", "3b", 0, 0, 0.5], ["Br", "18f", 0.0217, 0.5875, 0.1607], ["Br", "18f", 0.0495, 0.1874, 0.8411]], "relaxed_in": "r²SCAN+rVV10", "starting_structure": "a calculated one from the Alexandria database"}, "ground_state": {"method": "r²SCAN+rVV10", "program": "dft", "energy_above_hull_meV_per_atom": 16, "magnetic_order": "antiferromagnetic", "kind_of_order_is_decided_in_this_method": false}, "notes_on_the_results": {"notes": ["It was stopped before it finished.", "The remaining notes are on the crystal's structure and ground state.", "Against the structure on which the magnetic orders were first compared, the lowest one's relaxation shifts atoms by up to 0.05 Å."]}, "run_times": {"this_calculation": ["r²SCAN+rVV10 single point with electric field gradients, with its SCF unconverged, 2 runs (40 atoms, 80 k-points, spin-polarised): 2.3 to 2.4 h each on 16 vCPUs (Intel Xeon).", "r²SCAN+rVV10 single point with electric field gradients, out of memory (40 atoms, 80 k-points, spin-polarised): 2 s on 32 vCPUs (Intel Xeon).", "Together these used 74 vCPU-hours."]}}